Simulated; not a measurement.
{"formula": "ZrCoRhSi2", "space_group": "I-4m2", "property": "magnetic moments under pressure", "method": {"name": "r²SCAN, from cells of slightly less and more volume with the shape and atoms relaxed, at 0 K", "program": "dft", "known_error": "In our tests of r²SCAN on three strongly magnetic metals, the net moment's fall with pressure was within 12% of the measured one in two of them, but three times too small in YFe₂, and in 29 crystals whose d ln m/d ln V was 1 or more, another meta-GGA found no magnetic order in half, and typically differed by a factor of two in the rest."}, "notes": ["The remaining notes are on the crystal's structure and ground state.", "r²SCAN puts the magnetic metals Cr, Fe and Co too low in energy beside many of their compounds, so one that has been made can seem unstable, most of all where that element is among its competing phases."], "caution": "The crystal's structure or ground state is in some doubt; see the notes after the results.", "values": {"log_moment_slope_with_log_volume": 14.8, "hydrostatic_bulk_modulus_GPa": 178}, "structure": {"cell": {"a": 3.822, "c": 9.825}, "sites": [["Zr", "2a", 0, 0, 0], ["Co", "2c", 0, 0.5, 0.25], ["Rh", "2d", 0, 0.5, 0.75], ["Si", "4e", 0, 0, 0.3813]], "relaxed_in": "r²SCAN", "starting_structure": "a calculated one from the Open Quantum Materials Database"}, "ground_state": {"method": "r²SCAN", "program": "dft", "energy_above_hull_meV_per_atom": 20, "magnetic_order": "antiferromagnetic"}, "notes_on_the_results": {"notes": ["With 2% less and more volume (steps of 0.02 in ln V), and the shape and atoms relaxed, in the same magnetic order, the pressure changes by +3.72 and −3.40 GPa, which is a bulk modulus of 178 GPa. Each 1% of volume changes a by 0.36% and c by 0.28%.", "The integral of the spin density's size, which is 0.16 μB per atom, changes by −34.33% when squeezed and by +24.73% when stretched, so d ln m/d ln V is 14.76.", "The remaining notes are on the crystal's structure and ground state.", "Only some starts reach its moments, and DFT often gives such a metal moments that the real one lacks, so this one's may not be real."]}, "run_times": {"this_property": ["r²SCAN relaxation in a fixed cell, 8 runs (10 atoms, 768 k-points, spin-polarised): from 35 s (3 steps) to 2.5 min (4 steps) on 16 vCPUs, summing to 9.3 min."]}}